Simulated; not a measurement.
{"material": "Ag(001) on S-ended Ti₂SC(0001) (211 MAX structure)", "family": "metal films on conducting carbides and nitrides", "design": {"metal": "Ag(001)", "substrate": "Ti2SC(0001):S"}, "interface": "Ag(001) on S-ended Ti₂SC(0001) (211 MAX structure)", "metal_structure": "fcc", "model": "A clean film on a clean face, at 0 K. It is strained to a common cell with at least six of its atoms to a layer, and never to a smaller one or a multiple of that, even where the two lattices match, so it usually meets the face at many different sites. The work of adhesion is the work to part them, or twice the metal's surface energy if that is less. The contact angle follows from it by the Young–Dupré equation.", "method": "r²SCAN+rVV10 with PAW at 450 eV, in the DFT code. The learned potential PET-MAD searched for the face's reconstruction and the film's placing, and DFT relaxed the lowest that it found, with the ceramic's lower half held and the film's outer layers rigid. There is no dipole correction. Each material's crystal and surface energy, and an insulator's band edges, were calculated once beforehand, and aren't among this design's timed runs.", "check_against_measurements": {"summary": "The work of adhesion was compared with published wetting, mostly read at second hand (Samsonov 1980, Xiao 1996, Nicholas 1998, Frage 2002, and others). Nearly all is of liquid drops, whose works were divided by 0.78, the median ratio of the liquids' measured tensions to the calculated surface energies. Only six pairs on these crystals were scored, too few for a verdict. Changes between Ag, Cu, Co and Ni on TiN were 0.89 J/m² off, against 1.68 for predicting none. The one change of substrate was 2.7 J/m² off, against a single doubtful angle for Co on ZrN, so the least change is supported only for a change of metal. On TiN and TiC, Ag, Cu, Co and Sn came out 0.5 to 1.2 J/m² too high. Pairs that reacted in the laboratory or were disputed were left out, though some are allowed here, such as Co on TiC. The angle was not scored, and the height is unchecked. Those six are all on the rock salt structure. Two that were found later, Cu on Mo₂C and Ag on Ti₂SnC, were missed by 0.1 and 0.2 J/m². The second was calculated to wet fully, so its value is just twice silver's surface energy. The other structures are unchecked, as are films of Sb, Bi and compounds.", "properties": {"work of adhesion": {"bar": "missed, with an error in a change of 1.30 J/m² where at most 0.45 was allowed, on 4 independent changes where 8 were needed", "least_change_taken_as_resolved": "1.5 J/m²"}}}, "warnings": ["This face's ending names its highest atoms, or an ionic crystal's highest cation, which needn't make up its whole outer plane."], "work_of_adhesion_J_per_m2": 1.66, "work_to_part_J_per_m2": 1.66, "work_to_part_before_sides_relax_J_per_m2": 1.72, "work_to_part_by_PET_MAD_J_per_m2": 1.06, "given_back_as_sides_relax_J_per_m2": {"film": 0.01, "ceramic": 0.06}, "contact_angle_degrees": 74, "metal_surface_energy_J_per_m2": 1.29, "ceramic_surface_energy_mean_of_both_faces_J_per_m2": 2.76, "first_layer_above_highest_ceramic_atom_angstrom": 2.4, "first_layer_to_nearest_ceramic_atom": {"Ag–S": {"least_angstrom": 2.48, "mean_angstrom": 2.57, "film_atoms": 10, "film_atoms_near_the_least": 10, "near_means_within_angstrom": 0.35}, "Ag–Ti": {"least_angstrom": 4.0, "mean_angstrom": 4.17, "film_atoms": 10, "film_atoms_near_the_least": 9, "near_means_within_angstrom": 0.35}, "Ag–C": {"least_angstrom": 5.2, "mean_angstrom": 5.33, "film_atoms": 10, "film_atoms_near_the_least": 10, "near_means_within_angstrom": 0.35}}, "in_the_top_angstrom_of_a_cell_of_the_bare_face": "1 S", "area_angstrom2": 79.6, "film_principal_strains": [-0.002, -0.0397], "angle_as_laid_between_film_shortest_in_plane_bond_and_face_shortest_repeat_degrees": 0.0, "k_mesh": [5, 2, 1], "crystals": ["Ti₂SC is indexed in P63/mmc, with a = 3.195 Å, c = 11.201 Å, as DFT relaxed it. It started from the Crystallography Open Database's entry 9008971, which PET-MAD relaxed first."], "structure_relaxed_by_PET_MAD": {"cell_angstrom": [[4.793, -2.767, 0.0], [4.793, 13.837, 0.0], [0.0, 0.0, 29.199]], "elements": ["S", "S", "S", "S", "S", "S", "S", "S", "S", "Ti", "Ti", "Ti", "Ti", "Ti", "Ti", "Ti", "Ti", "Ti", "C", "C", "C", "C", "C", "C", "C", "C", "C", "Ti", "Ti", "Ti", "Ti", "Ti", "Ti", "Ti", "Ti", "Ti", "S", "S", "S", "S", "S", "S", "S", "S", "S", "Ti", "Ti", "Ti", "Ti", "Ti", "Ti", "Ti", "Ti", "Ti", "C", "C", "C", "C", "C", "C", "C", "C", "C", "Ti", "Ti", "Ti", "Ti", "Ti", "Ti", "Ti", "Ti", "Ti", "Ag", "Ag", "Ag", "Ag", "Ag", "Ag", "Ag", "Ag", "Ag", "Ag", "Ag", "Ag", "Ag", "Ag", "Ag", "Ag", "Ag", "Ag", "Ag", "Ag", "Ag", "Ag", "Ag", "Ag", "Ag", "Ag", "Ag", "Ag", "Ag", "Ag", "Ag", "Ag", "Ag", "Ag", "Ag", "Ag", "Ag", "Ag", "Ag", "Ag"], "positions_angstrom": [[4.799, 10.144, 14.942], [3.203, 7.372, 14.951], [6.391, 7.377, 14.929], [6.402, 1.838, 14.954], [4.793, 4.61, 14.921], [4.803, -0.926, 14.95], [3.197, 1.845, 14.922], [7.993, 10.144, 14.94], [6.394, 12.915, 14.93], [7.989, 6.457, 13.396], [6.391, 3.689, 13.396], [4.792, 6.457, 13.388], [4.794, 0.923, 13.396], [3.195, 3.69, 13.386], [7.989, 11.993, 13.395], [1.598, 0.924, 13.388], [6.39, 9.225, 13.392], [4.793, 11.993, 13.393], [6.394, 11.07, 12.171], [4.794, 8.303, 12.169], [7.991, 8.301, 12.171], [3.196, 5.536, 12.167], [6.394, 5.533, 12.172], [1.598, 2.768, 12.167], [4.797, 2.766, 12.172], [9.588, 11.07, 12.169], [3.199, 0.0, 12.172], [4.794, 10.149, 11.068], [3.197, 7.382, 11.068], [6.392, 7.381, 11.067], [1.598, 4.614, 11.067], [4.795, 4.614, 11.066], [4.794, -0.921, 11.068], [3.197, 1.846, 11.066], [7.99, 10.148, 11.068], [1.599, -0.92, 11.067], [3.196, 9.224, 9.363], [6.391, 3.69, 9.363], [4.793, 6.457, 9.363], [4.793, 0.922, 9.363], [3.196, 3.69, 9.363], [3.196, -1.845, 9.363], [1.598, 0.922, 9.363], [6.391, 9.224, 9.363], [4.793, 11.992, 9.363], [4.793, 10.147, 7.686], [3.196, 7.38, 7.686], [6.391, 7.38, 7.686], [1.598, 4.612, 7.686], [4.793, 4.612, 7.686], [4.793, -0.922, 7.686], [3.196, 1.845, 7.686], [7.989, 10.147, 7.686], [1.598, -0.922, 7.686], [6.391, 11.07, 6.503], [4.793, 8.302, 6.503], [7.989, 8.302, 6.503], [3.195, 5.535, 6.503], [6.391, 5.535, 6.503], [1.598, 2.768, 6.503], [4.793, 2.768, 6.503], [4.793, -2.767, 6.503], [3.195, 0.0, 6.503], [7.988, 6.458, 5.5], [6.39, 3.69, 5.5], [4.793, 6.458, 5.5], [4.793, 0.923, 5.5], [3.195, 3.69, 5.5], [3.195, -1.844, 5.5], [1.597, 0.923, 5.5], [6.39, 9.225, 5.5], [4.793, 11.992, 5.5], [9.004, 12.019, 17.385], [10.43, 14.496, 17.366], [11.858, 16.972, 17.365], [13.291, 19.445, 17.382], [14.726, 21.925, 17.409], [11.372, 10.583, 17.422], [12.816, 13.093, 17.426], [9.473, 18.373, 17.426], [10.925, 20.879, 17.425], [12.366, 23.372, 17.413], [7.078, 11.442, 19.513], [8.515, 13.933, 19.509], [9.951, 16.423, 19.507], [11.389, 18.912, 19.509], [12.828, 21.402, 19.513], [9.474, 10.058, 19.513], [10.91, 12.55, 19.509], [12.347, 15.04, 19.506], [13.785, 17.529, 19.508], [15.224, 20.019, 19.513], [8.997, 11.991, 21.661], [10.435, 14.482, 21.661], [11.873, 16.972, 21.661], [13.31, 19.463, 21.661], [14.748, 21.954, 21.661], [11.393, 10.608, 21.661], [12.831, 13.098, 21.661], [9.476, 18.356, 21.661], [10.914, 20.847, 21.661], [12.352, 23.337, 21.661], [7.079, 11.438, 23.699], [8.517, 13.928, 23.699], [9.955, 16.419, 23.699], [11.393, 18.91, 23.699], [12.831, 21.4, 23.699], [9.476, 10.054, 23.699], [10.914, 12.545, 23.699], [12.352, 15.035, 23.699], [13.79, 17.526, 23.699], [15.228, 20.016, 23.699]]}, "structure_relaxed_by_DFT": {"cell_angstrom": [[4.793, -2.767, 0.0], [4.793, 13.837, 0.0], [0.0, 0.0, 29.199]], "elements": ["S", "S", "S", "S", "S", "S", "S", "S", "S", "Ti", "Ti", "Ti", "Ti", "Ti", "Ti", "Ti", "Ti", "Ti", "C", "C", "C", "C", "C", "C", "C", "C", "C", "Ti", "Ti", "Ti", "Ti", "Ti", "Ti", "Ti", "Ti", "Ti", "S", "S", "S", "S", "S", "S", "S", "S", "S", "Ti", "Ti", "Ti", "Ti", "Ti", "Ti", "Ti", "Ti", "Ti", "C", "C", "C", "C", "C", "C", "C", "C", "C", "Ti", "Ti", "Ti", "Ti", "Ti", "Ti", "Ti", "Ti", "Ti", "Ag", "Ag", "Ag", "Ag", "Ag", "Ag", "Ag", "Ag", "Ag", "Ag", "Ag", "Ag", "Ag", "Ag", "Ag", "Ag", "Ag", "Ag", "Ag", "Ag", "Ag", "Ag", "Ag", "Ag", "Ag", "Ag", "Ag", "Ag", "Ag", "Ag", "Ag", "Ag", "Ag", "Ag", "Ag", "Ag", "Ag", "Ag", "Ag", "Ag"], "positions_angstrom": [[4.802, 10.148, 14.903], [3.208, 7.377, 14.915], [6.388, 7.374, 14.895], [6.403, 1.836, 14.923], [4.79, 4.612, 14.895], [4.799, -0.935, 14.913], [3.193, 1.845, 14.895], [7.989, 10.136, 14.9], [6.394, 12.916, 14.895], [7.987, 6.457, 13.36], [6.389, 3.69, 13.364], [4.792, 6.457, 13.356], [4.791, 0.922, 13.364], [3.195, 3.689, 13.357], [7.987, 11.991, 13.359], [1.596, 0.921, 13.356], [6.39, 9.224, 13.355], [4.791, 11.991, 13.356], [6.39, 11.068, 12.163], [4.791, 8.301, 12.165], [7.988, 8.3, 12.164], [3.193, 5.534, 12.168], [6.391, 5.532, 12.166], [1.596, 2.767, 12.167], [4.794, 2.766, 12.168], [9.585, 11.069, 12.164], [3.196, -0.001, 12.166], [4.792, 10.146, 11.066], [3.194, 7.378, 11.068], [6.391, 7.378, 11.066], [1.597, 4.612, 11.07], [4.793, 4.611, 11.067], [4.793, -0.922, 11.068], [3.196, 1.844, 11.067], [7.988, 10.146, 11.066], [1.598, -0.923, 11.066], [3.196, 9.224, 9.363], [6.391, 3.69, 9.363], [4.793, 6.457, 9.363], [4.793, 0.922, 9.363], [3.196, 3.69, 9.363], [3.196, -1.845, 9.363], [1.598, 0.922, 9.363], [6.391, 9.224, 9.363], [4.793, 11.992, 9.363], [4.793, 10.147, 7.686], [3.196, 7.38, 7.686], [6.391, 7.38, 7.686], [1.598, 4.612, 7.686], [4.793, 4.612, 7.686], [4.793, -0.922, 7.686], [3.196, 1.845, 7.686], [7.989, 10.147, 7.686], [1.598, -0.922, 7.686], [6.391, 11.07, 6.503], [4.793, 8.302, 6.503], [7.989, 8.302, 6.503], [3.195, 5.535, 6.503], [6.391, 5.535, 6.503], [1.598, 2.768, 6.503], [4.793, 2.768, 6.503], [4.793, -2.767, 6.503], [3.195, 0.0, 6.503], [7.988, 6.458, 5.5], [6.39, 3.69, 5.5], [4.793, 6.458, 5.5], [4.793, 0.923, 5.5], [3.195, 3.69, 5.5], [3.195, -1.844, 5.5], [1.597, 0.923, 5.5], [6.39, 9.225, 5.5], [4.793, 11.992, 5.5], [9.031, 12.042, 17.298], [10.446, 14.506, 17.271], [11.86, 16.958, 17.27], [13.285, 19.412, 17.292], [14.716, 21.893, 17.326], [11.369, 10.558, 17.351], [12.818, 13.079, 17.367], [9.482, 18.372, 17.368], [10.943, 20.89, 17.354], [12.39, 23.396, 17.33], [7.081, 11.435, 19.41], [8.52, 13.926, 19.408], [9.957, 16.419, 19.407], [11.397, 18.909, 19.407], [12.835, 21.401, 19.409], [9.479, 10.057, 19.409], [10.913, 12.548, 19.409], [12.347, 15.038, 19.408], [13.786, 17.525, 19.41], [15.227, 20.013, 19.41], [8.994, 11.994, 21.536], [10.432, 14.485, 21.536], [11.87, 16.975, 21.536], [13.308, 19.466, 21.536], [14.746, 21.956, 21.536], [11.391, 10.61, 21.536], [12.829, 13.101, 21.536], [9.473, 18.359, 21.536], [10.911, 20.85, 21.536], [12.349, 23.34, 21.536], [7.077, 11.441, 23.573], [8.515, 13.931, 23.573], [9.953, 16.422, 23.573], [11.391, 18.912, 23.573], [12.829, 21.403, 23.573], [9.473, 10.057, 23.573], [10.911, 12.548, 23.573], [12.349, 15.038, 23.573], [13.787, 17.529, 23.573], [15.225, 20.019, 23.573]]}, "run_times": ["search of a film's placings with PET-MAD (112 atoms): 55 s on 16 vCPUs (AMD EPYC).", "r²SCAN+rVV10 relaxation of a slab, 5 runs (40 to 112 atoms): 49 to 284 s each on 16 vCPUs (AMD EPYC, Intel Xeon)."]}